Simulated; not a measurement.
{"formula": "CoMn5O12", "space_group": "C2/m", "property": "magnetic ground state among collinear orders", "method": {"name": "r²SCAN+U+rVV10 (U = 2.3 eV on Co and 1.7 eV on Mn)", "program": "dft", "known_error": "On oxides and halides with a U in our tests, it told rightly whether a magnet has a net moment or is an antiferromagnet in 158 of 184, missed measured ordered moments by 0.3 μB on average, and gave an order to 10 of 11 that really have none. Its competing phases and elements may have used one too. Put on one zero, their energies agreed within 0.13 meV per atom in nine of ten, but about one magnetic run in fifty ended in another state."}, "notes": ["The moments are spins alone, and a site's is that within a sphere whose radius is about 0.4 of its atom's shortest bond.", "A label such as Mn1 counts that element's sites, in the structure's order.", "In our tests on oxides, the gap in r²SCAN with a U missed measured ones by 0.5 eV on average, and was about as often too wide as too narrow."], "caution": "Some of these results are doubtful; see the notes after them.", "values": {"magnetic_order": "ferromagnetic", "kind_of_order_is_decided_in_this_method": true, "net_moment_μB_per_formula_unit": 16.0, "magnetisation_T": 1.0, "site_moments_μB": {"Co": 1.19, "Mn1": 2.69, "Mn2": 2.69, "Mn3": 2.69, "O1": -0.04, "O2": -0.07, "O3": -0.07, "O4": -0.04}, "list_of_orders": [{"order": "parallel spins", "energy_meV_per_magnetic_atom": 0}, {"order": "spins opposed in none of the Mn3–Mn3 pairs at 2.85 Å, none of the Co–Mn2 pairs at 2.85 Å and half of the Co–Mn3 pairs at 4.70 Å", "energy_meV_per_magnetic_atom": 0.8}, {"order": "spins opposed in none of the Mn3–Mn3 pairs at 2.85 Å, none of the Co–Mn2 pairs at 2.85 Å and all of the Co–Mn3 pairs at 4.70 Å", "energy_meV_per_magnetic_atom": 1.5}, {"order": "spins opposed in all of the Mn3–Mn3 pairs at 2.85 Å, none of the Co–Mn2 pairs at 2.85 Å and half of the Co–Mn3 pairs at 4.70 Å", "energy_meV_per_magnetic_atom": 11.3}]}, "structure": {"cell": {"a": 4.944, "b": 8.564, "c": 8.955, "beta": 79.4}, "sites": [["Co", "2a", 0, 0, 0], ["Mn", "2d", 0, 0.5, 0.5], ["Mn", "4g", 0, 0.3333, 0], ["Mn", "4h", 0, 0.1667, 0.5], ["O", "4i", 0.2028, 0, 0.3922], ["O", "4i", 0.3663, 0, 0.8933], ["O", "8j", 0.1298, 0.1654, 0.1067], ["O", "8j", 0.2025, 0.3332, 0.3921]], "relaxed_in": "r²SCAN+U+rVV10 (U = 2.3 eV on Co and 1.7 eV on Mn)", "starting_structure": "a calculated one from the Alexandria database"}, "ground_state": {"method": "r²SCAN+U+rVV10", "program": "dft", "energy_above_hull_meV_per_atom": 97}, "notes_on_the_results": {"notes": ["By their coarse meshes of k-points, the list's energies can be several meV off.", "This is the lowest state found from 58 collinear starts. The list's distances and energies, per Co or Mn atom, are from rougher runs with fewer k-points, on the structure relaxed from parallel spins. With the full k-points, and relaxed only where that promised a gain, the best other state lies 0.8 meV per Co or Mn atom higher. The list leaves out further states, from +3.5 up.", "The electrons with a U may settle in several states, and this is the lowest that a search found in this cell. A run that starts from free atoms' orbitals, with high parallel spins, ends instead in another insulating state with moments of 3.3 μB. That lies 109 meV per atom above the lowest state that a search of the orbitals finds, with both on a starting guess that a learned potential had relaxed and DFT hadn't."]}}